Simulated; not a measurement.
{"formula": "Sc3Ni4Si4", "space_group": "Immm", "property": "phonon spectrum", "method": {"name": "harmonic phonons by finite displacements in r²SCAN", "program": "The DFT code for the forces and phonopy 4.13 for the interpolation, with our own scripts for the force constants and sums", "known_error": "In our tests on crystals that r²SCAN makes metals without moments, the entropy at 298 K was typically 2% from the measured one and at worst 13% too low (13 crystals), the highest optical frequency at Γ, without any longitudinal shift, typically 4% and at worst 14% (14), and the zone's boundary wasn't tested."}, "notes": ["The force constants are from frozen waves at 12 distinct wavevectors, on a superlattice that is at least 12 Å across.", "The electrons are smeared by 0.15 eV, which weakens any anomaly that comes from the Fermi surface.", "The sums over the modes are given whether or not the crystal survives to each temperature, and leave out anharmonicity, thermal expansion and the electrons' part.", "The k-points can move a metal's low modes far: in our tests a denser mesh raised one by half in one metal, and made a large imaginary one real in another.", "An instability that the Fermi surface causes between the calculated wavevectors could be missed, as could a weak one to a uniform strain.", "The Debye temperature is that of a Debye spectrum with the same mean frequency, and can lie far from the usual one, which rests on the sound waves.", "The dispersion's lines are in the reciprocal axes of the conventional cell, and run from Γ up to the wave that doubles the primitive cell.", "Wavevectors q are in the reciprocal axes of the conventional cell."], "values": {"has_imaginary_modes": false, "highest_frequency_cm-1": 417, "optical_frequencies_at_gamma_cm-1": [124, 142, 148, 149, 162, 169, 179, 180, 190, 193, 195, 219, 222, 228, 238, 257, 280, 282, 291, 318, 324, 339, 343, 352, 362, 363, 369, 395, 395, 401], "frequencies_at_zone_boundary_cm-1": {"q = (0, 0, 1)": [66, 92, 109, 119, 151, 152, 159, 162, 166, 170, 172, 172, 183, 195, 213, 216, 246, 252, 253, 263, 274, 290, 318, 323, 340, 344, 345, 345, 361, 371, 392, 400, 405], "q = (0, 1/2, 1/2)": [103, 110, 119, 120, 147, 157, 162, 167, 168, 169, 171, 192, 200, 200, 201, 206, 230, 240, 253, 260, 280, 296, 310, 330, 335, 340, 341, 359, 364, 373, 394, 398, 409], "q = (1/2, 0, 1/2)": [116, 131, 136, 149, 154, 171, 177, 177, 185, 186, 188, 190, 203, 203, 205, 210, 232, 233, 253, 254, 263, 286, 326, 326, 327, 335, 335, 352, 364, 389, 411, 415, 417], "q = (1/2, 1/2, 0)": [138, 142, 143, 146, 152, 156, 171, 173, 176, 180, 184, 202, 203, 211, 213, 232, 233, 234, 235, 246, 248, 316, 327, 332, 333, 341, 343, 344, 356, 390, 405, 405, 408]}, "dispersion_cm-1": {"(ζ, 0, 0)": {"ζ = 0": [0, 0, 0, 124, 142, 148, 149, 161, 169, 179, 180, 190, 193, 195, 219, 222, 228, 238, 257, 280, 282, 291, 318, 324, 339, 343, 352, 362, 363, 369, 395, 395, 401], "ζ = 1/2": [121, 125, 140, 153, 157, 159, 172, 179, 182, 183, 191, 201, 202, 202, 206, 226, 228, 240, 240, 253, 256, 286, 326, 327, 332, 335, 344, 352, 353, 392, 411, 414, 417], "ζ = 1": [66, 92, 109, 119, 151, 152, 159, 162, 166, 170, 172, 172, 183, 195, 213, 216, 246, 252, 253, 263, 274, 290, 318, 323, 340, 344, 345, 345, 361, 371, 392, 400, 405]}, "(0, ζ, 0)": {"ζ = 0": [0, 0, 0, 124, 142, 148, 149, 161, 169, 179, 180, 190, 193, 195, 219, 222, 228, 238, 257, 280, 282, 291, 318, 324, 339, 343, 352, 362, 363, 369, 395, 395, 401], "ζ = 1/2": [95, 108, 123, 131, 143, 146, 167, 168, 169, 169, 181, 186, 193, 200, 200, 211, 234, 238, 257, 260, 269, 296, 310, 334, 335, 339, 348, 352, 366, 373, 394, 398, 409], "ζ = 1": [66, 92, 109, 119, 151, 152, 159, 162, 166, 170, 172, 172, 183, 195, 213, 216, 246, 252, 253, 263, 274, 290, 318, 323, 340, 344, 345, 345, 361, 371, 392, 400, 405]}, "(0, 0, ζ)": {"ζ = 0": [0, 0, 0, 124, 142, 148, 149, 161, 169, 179, 180, 190, 193, 195, 219, 222, 228, 238, 257, 280, 282, 291, 318, 324, 339, 343, 352, 362, 363, 369, 395, 395, 401], "ζ = 1/2": [50, 56, 96, 113, 137, 150, 153, 162, 168, 169, 179, 181, 191, 197, 216, 222, 232, 244, 261, 276, 279, 290, 318, 323, 340, 341, 342, 358, 362, 372, 392, 398, 403], "ζ = 1": [66, 92, 109, 119, 151, 152, 159, 162, 166, 170, 172, 172, 183, 195, 213, 216, 246, 252, 253, 263, 274, 290, 318, 323, 340, 344, 345, 345, 361, 371, 392, 400, 405]}}, "density_of_states": {"bin_width_cm-1": 25, "percent_of_modes": [0, 0, 1, 1, 4, 7, 13, 14, 8, 9, 6, 2, 5, 11, 8, 4, 6]}, "mean_frequency_cm-1": 248, "mean_frequency_by_element_cm-1": {"Sc": 222, "Ni": 194, "Si": 321}, "debye_temperature_of_the_mean_frequency_K": 475, "widest_gap_cm-1": 0, "zero_point_energy_meV_per_atom": 46.1, "vibrational_free_energy_meV_per_atom": {"50 K": 46, "100 K": 44, "200 K": 33, "298 K": 13, "600 K": -90, "1000 K": -285}, "vibrational_entropy_J_per_K_mol_atoms": {"50 K": 0.9, "100 K": 5.3, "200 K": 15.8, "298 K": 24.0, "600 K": 40.2, "1000 K": 52.7}, "isochoric_heat_capacity_J_per_K_mol_atoms": {"50 K": 2.9, "100 K": 10.6, "200 K": 19.0, "298 K": 21.9, "600 K": 24.1, "1000 K": 24.6}, "isochoric_specific_heat_at_298_K_J_per_g_K": 0.5, "mean_on_site_force_constant_N_per_m": {"Sc": 146, "Ni": 143, "Si": 181}, "rms_displacement_along_one_axis_at_298_K_Å": {"Sc": 0.071, "Ni": 0.069, "Si": 0.067}, "rms_displacement_along_one_axis_at_0_K_Å": {"Sc": 0.044, "Ni": 0.041, "Si": 0.046}, "rms_displacement_by_axis_at_298_K_Å": {"Sc": {"a": 0.07, "b": 0.078, "c": 0.066}, "Ni": {"a": 0.072, "b": 0.063, "c": 0.072}, "Si": {"a": 0.065, "b": 0.069, "c": 0.067}}}, "structure": {"cell": {"a": 3.831, "b": 6.436, "c": 12.578}, "sites": [["Sc", "2a", 0, 0, 0], ["Sc", "4j", 0.5, 0, 0.3739], ["Ni", "8l", 0, 0.3036, 0.3229], ["Si", "4h", 0, 0.1895, 0.5], ["Si", "4i", 0, 0, 0.2199]], "relaxed_in": "r²SCAN", "starting_structure": "a calculated one from the Materials Project"}, "ground_state": {"method": "r²SCAN", "program": "dft", "energy_above_hull_meV_per_atom": 0, "magnetic_order": "none"}, "notes_on_the_results": {"notes": ["The zone's boundary is listed only where a wave doubles the cell. The softest mode there has 76% of its kinetic energy on Ni and 19% on Si, and moves the atoms mostly along b.", "The spectrum has no gap wider than 6 cm⁻¹."]}, "run_times": {"this_property": ["r²SCAN single point (11 atoms, 640 k-points): 48 s on 4 vCPUs (Intel Xeon).", "r²SCAN single point, 109 runs: from 19 s (11 atoms, 640 k-points) to 6.1 min (44 atoms, 160 k-points) on 16 vCPUs, summing to 3.3 h.", "phonopy, phonon spectrum and thermal properties from given force constants (11 atoms): 2 s on 4 vCPUs (AMD EPYC).", "phonopy, phonon density of states from given force constants (11 atoms): 2 s on 4 vCPUs (AMD EPYC).", "phonopy, phonon dispersion from given force constants (11 atoms): 1 s on 4 vCPUs (AMD EPYC).", "Together these used 52 vCPU-hours."]}}